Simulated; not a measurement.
{"formula": "HfZr2Fe2Pd2As4", "space_group": "Pm", "property": "band gap", "method": {"name": "HSE06, without phonons or spin–orbit coupling", "program": "dft", "known_error": "In our tests HSE06 closed several narrow gaps, of up to 0.3 eV, and an optical one of 0.75 eV. A zero can also be false where the real crystal has a lower symmetry."}, "notes": ["The run keeps the crystal's symmetry, so it could miss a gap that needs orbitals or charges to order.", "The remaining notes are on the crystal's structure and ground state.", "r²SCAN puts the magnetic metals Cr, Fe and Co too low in energy beside many of their compounds, so one that has been made can seem unstable, most of all where that element is among its competing phases.", "r²SCAN can give a metal moments that are too large, or that the real one lacks, and can choose the wrong order."], "values": {"band_gap_eV": 0.0}, "structure": {"cell": {"a": 6.608, "b": 3.839, "c": 7.592, "beta": 88.56}, "sites": [["Hf", "1a", 0, 0, 0], ["Zr", "1b", 0.0873, 0.5, 0.6356], ["Zr", "1b", 0.5822, 0.5, 0.4963], ["Fe", "1a", 0.9293, 0, 0.3616], ["Fe", "1b", 0.1478, 0.5, 0.2767], ["Pd", "1a", 0.3841, 0, 0.7576], ["Pd", "1b", 0.6855, 0.5, 0.8805], ["As", "1a", 0.3046, 0, 0.4181], ["As", "1a", 0.7955, 0, 0.6749], ["As", "1b", 0.2919, 0.5, 0.9694], ["As", "1b", 0.7804, 0.5, 0.194]], "relaxed_in": "r²SCAN", "starting_structure": "a calculated one from the Open Quantum Materials Database"}, "ground_state": {"method": "r²SCAN", "program": "dft", "energy_above_hull_meV_per_atom": 53, "band_gap_eV": 0.0, "band_gap_with_spin_orbit_eV": 0.0, "magnetic_order": "ferromagnetic"}, "notes_on_the_results": {"notes": ["Neither spin has a gap at the Fermi level in HSE06."]}, "run_times": {"this_property": ["HSE06 single point with band energies (11 atoms, 72 k-points, bands at 12 k-points, spin-polarised): 1.9 min on 16 vCPUs (AMD EPYC).", "HSE06 single point (11 atoms, 72 k-points, spin-polarised): 3.1 min on 16 vCPUs (Intel Xeon).", "Together these used 80 vCPU-minutes."]}}